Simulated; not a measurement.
{"formula": "C8H17NO2", "space_group": "P2_1", "property": "band gap", "method": {"name": "HSE06, without phonons or spin–orbit coupling, but for the values that name the coupling", "program": "dft", "known_error": "In our tests on crystals of molecules or rare-gas atoms, HSE06's gap was 2 to 4.6 eV narrower than our G₀W₀'s and 3.8 narrower than one measured band gap, though 0.3 above one edge of absorption."}, "notes": ["HSE06's band edges were sought on its k-mesh, at points where the ground state's bands lie at or near their edges, and where its own levels pointed to a narrower gap. So a place that symmetry doesn't fix is usually taken from those bands, and is only rough.", "Coordinates of k are in the reciprocal axes of the conventional cell."], "structure": {"cell": {"a": 5.371, "b": 9.571, "c": 8.259, "beta": 101.58}, "sites": [["C", "2a", 0.0151, 0, 0.2289], ["C", "2a", 0.0671, 0.7567, 0.1342], ["C", "2a", 0.1803, 0.8703, 0.2544], ["C", "2a", 0.3403, 0.8592, 0.7287], ["C", "2a", 0.3641, 0.9072, 0.5546], ["C", "2a", 0.3584, 0.4065, 0.4674], ["C", "2a", 0.4414, 0.9716, 0.8553], ["C", "2a", 0.4753, 0.7213, 0.7792], ["H", "2a", 0.0139, 0.0415, 0.1057], ["H", "2a", 0.0183, 0.8082, 0.453], ["H", "2a", 0.0674, 0.7906, 0.0081], ["H", "2a", 0.0795, 0.0824, 0.3186], ["H", "2a", 0.1299, 0.2374, 0.8563], ["H", "2a", 0.1726, 0.6593, 0.1588], ["H", "2a", 0.1791, 0.4721, 0.764], ["H", "2a", 0.1356, 0.8477, 0.7234], ["H", "2a", 0.2792, 0.7163, 0.433], ["H", "2a", 0.2884, 0.013, 0.5363], ["H", "2a", 0.3195, 0.2355, 0.2032], ["H", "2a", 0.3742, 0.8935, 0.2403], ["H", "2a", 0.3666, 0.0744, 0.8142], ["H", "2a", 0.3516, 0.476, 0.1244], ["H", "2a", 0.39, 0.9482, 0.9738], ["H", "2a", 0.4203, 0.6395, 0.687], ["H", "2a", 0.4328, 0.6849, 0.8961], ["O", "2a", 0.2287, 0.5132, 0.4218], ["O", "2a", 0.2817, 0.296, 0.5259], ["N", "2a", 0.2048, 0.8163, 0.4278]], "relaxed_in": "r²SCAN+rVV10", "starting_structure": "a measured one from the Crystallography Open Database"}, "values": {"band_gap_eV": 6.72, "gap_type": "indirect", "valence_top_at": "zone-boundary point k = (0.5, 0, 0)", "conduction_bottom_at": "near k = (0.21, 0, 0.28)", "least_direct_gap_eV": 6.77, "least_direct_gap_at": "near k = (0.3, 0, 0.3)", "band_gap_with_spin_orbit_eV": 6.72}, "ground_state": {"method": "r²SCAN+rVV10", "program": "dft", "energy_above_hull_meV_per_atom": 71, "band_gap_eV": 5.43, "magnetic_order": "none"}, "notes_on_the_results": {"notes": ["Spin–orbit coupling doesn't change the gap in r²SCAN on this structure, and so is taken not to change HSE06's."]}, "run_times": {"this_property": ["HSE06 single point with band energies (56 atoms, 12 k-points, bands at 9 k-points): 38 s on 16 vCPUs (AMD EPYC).", "r²SCAN single point, 2 runs (56 atoms): 9 s (24 k-points) and 21 s (108 k-points) on 16 vCPUs (AMD EPYC).", "r²SCAN single point with band energies, 2 runs (56 atoms, 24 k-points): 16 s (bands at 30 k-points) and 22 s (bands at 70 k-points) on 16 vCPUs (AMD EPYC).", "r²SCAN+SOC single point with band energies (56 atoms, 24 k-points, with a search for the band edges over many further k-points): 2.3 min on 16 vCPUs (AMD EPYC).", "Together these used 66 vCPU-minutes.", "Of these, the runs added for a study of the band edges with spin–orbit coupling (methods run: r²SCAN, r²SCAN+SOC) used 55 vCPU-minutes.", "A calculation may also rest on runs that weren't added for it."]}}